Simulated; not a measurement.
{"property": "core-level binding energies and their shifts (XPS)", "surface": "bare monoclinic HfO₂(-111)", "species": "C4F6 (hexafluorobutadiene), after a reaction on the surface. It is split into C4F5 (bonded to the surface's Hf and O) and F (bonded to the surface's Hf). Within the adsorbate 1 C–F bond opened.", "structure_from": "r²SCAN+rVV10 in our DFT code relaxed it, after a search with a learned potential. That search was for the whole adsorbate and met this product on the way, so other products may lie lower, and the barrier to it wasn't calculated. In that functional it lies at -2.99 eV from the clean slab and the free adsorbate.", "series": ["Core levels of the products of the adsorption of the fluorocarbons on bare monoclinic HfO₂(-111), changing the carbon frame", "Core levels of the products of the adsorption of C4F6 on bare oxides, changing the oxide", "Core levels of the products of the adsorption of C4F6 on monoclinic HfO₂(-111), changing how the surface is ended"], "slab": "The slab was cut from the bulk crystal, with 3 trilayers, of which the lowest is held. Its back is bare and relaxed. Here its cell has 72 O, 36 Hf, 6 F and 4 C in all, on 1.31 nm², which makes 0.76 of the added species per nm².", "definition": "A binding energy is the energy that takes one electron out of that atom's core shell, with the other electrons relaxed and the nuclei held, as in the main line of an X-ray photoelectron spectrum (XPS). It counts from the clean face's vacuum level, with the substrate's own lines held where they are on the clean face, as spectra are aligned in practice. A measured spectrum counts from the sample's Fermi level, and so lies several eV lower, so it's the distances between the lines here, the substrate's included, that compare with one. A shift is this line less the other, so that a positive one is a higher binding energy. Its initial-state part is the change in the depth of the shell's Kohn–Sham level without a hole, and its final-state part is the rest, which is negative where the hole is better screened. Satellites, multiplets and vibrations are left out.", "method": "Plane-wave PAW DFT in VASP 6.6.1, in r²SCAN, HSE06 and PBEsol, all on that one structure, with a cutoff of 450 eV, real-space projectors, Gaussian smearing of 0.05 eV, the Γ point, and the Coulomb kernel cut off across the vacuum. The PAW files are O, Hf_sv_GW, F and C. Each energy is the difference of two self-consistent total energies, with and without the hole (ΔSCF). The hole is spherical and has no spin, and the rest of the core is frozen. The runs have no spin. The electron leaves the slab. Our own classical correction turns the thin slab, with a hole in every cell, into a thick solid with one hole. It treats the hole as a charge in a layered dielectric (after Komsa and Pasquarello, Phys. Rev. Lett. 110, 095505, 2013), whose permittivity is the slab's own answer to a field in r²SCAN. With a hole the bands' fillings are held, with few or no empty bands, so VASP's warnings of too few bands and of their order are expected. The energy is minimised until a step gains under 3 meV, or for at most 16 steps (twice, if those still gain over 30), in PBEsol from the ground state's orbitals, and then in each other functional from the last one's. That aims at the state which grows out of the ground state, though where the hole pulls an empty level down, electrons can drift into it. Charges are Bader's, from critic2, and count the hole's own. They're only a rough guide to a shift, since a hole makes its atom's basin swell, and the border between two atoms of one element moves easily. So a species' gain of Bader electrons overstates what the hole draws from the slab, most of all where its atom is bonded to the surface. A bond here is a distance within about 0.4 Å of the sum of two covalent radii.", "scale": "The calculation gives only differences, so each functional is made to match one measured line of each element, which no shift depends on: F 1s at 694.31 eV in HF gas (as given by Beach, 1985); C 1s at 290.84 eV in CH4 gas (as given by Wang and Chong, 2025); Hf 4f7/2 at 14.2 eV from the Fermi level in hafnium (as given by the X-Ray Data Booklet), with HSE06 made to match r²SCAN on HfCl4 gas instead; O 1s at 539.9 eV in H2O gas (as given by Ozaki et al., 2016). ", "known_errors": "Our lab check was on OH, water and small molecules on oxides, half of them on TiO₂. r²SCAN missed 14 measured shifts between two lines of one element in one sample by 0.30 eV on average, or 11% of their mean size (HSE06 by 0.31 eV and PBEsol by 0.29 eV), and by 1.1 at most, and had the right sign in 14 of the 14 of 0.2 eV or more. It missed 4 distances between lines of unlike elements by 0.34 eV on average, or 0.16% (HSE06 by 0.26 eV and PBEsol by 0.53 eV), and by 0.5 at most. That met our own marks. It had no case like this one, with such a species on this sort of substrate, so these values' errors may be larger. A transition metal's own line in a compound is less sure: r²SCAN missed 6 measured shifts of Ti, Cr, Fe and Co between gases by 0.45 eV on average, or 18% (HSE06 by 0.30 eV). The scale of Hf is set in a metallic crystal, and carries over to other materials less well. On such scales r²SCAN's binding energies of gases were off from measurements by -0.1 to +0.1 eV for Sn, -1.2 to -0.3 eV for Ti, -1.1 to -0.3 eV for Cr, +0.3 to +0.4 eV for Fe and +0.2 to +0.9 eV for Co (at most 0.3%), and no other element was tested. A distance between such a line and another element's has that error too, and shifts between like compounds should be surer. On the molecules by which we chose the PAW files, r²SCAN's shifts differed on average from those of all-electron PySCF, whose whole core relaxes, by 0.03 eV for F (3%; 8 molecules; 0.01 eV in the final-state part alone), 0.05 eV for C (1%; 10 molecules; 0.03 eV in the final-state part alone), 0.04 eV for Hf (2%; 3 molecules; 0.25 eV in the final-state part alone) and 0.03 eV for O (2%; 8 molecules; 0.05 eV in the final-state part alone). In tests on a few insulators and semiconductors, a line moved by 0.03 eV on average and 0.16 at most with the holes twice as far apart, at the same coverage (21 holes, in PBEsol); by 0.03 eV on average and 0.10 at most with a thicker slab (9 holes, in PBEsol); by 0.01 eV on average and 0.08 at most with a finer k-mesh (15 holes, in PBEsol); by 0.03 eV on average and 0.13 at most with a cutoff of 600 eV and exact projectors (9 holes, in r²SCAN). Between our thin slabs of one compound, the distance of the substrate's own lines from each other varies by up to about 0.4 eV (0.7 in SrTiO₃). No shift of a surface species from a free molecule was checked against measurements, and such a one also has the error of the face's vacuum level. The lines are for this coverage, and include the field of the species in the other cells. In three PBEsol tests outside metals, a quarter of the coverage moved a line by 0.14 to 0.37 eV, or 14 to 27% of the species' change to the vacuum level. A line also depends on its structure: bonds 0.02 Å shorter moved one molecule's Hf 4f by 0.22 eV.", "substrate": {"about": "Its own lines are of a hole on one atom near the clean slab's middle, which is only 4 Å under its outermost atoms, moved by their initial-state shifts to the mean of that element's atoms there.", "binding_energy_eV": {"Hf 4f7/2": {"r²SCAN": 21.57, "HSE06": 21.54, "PBEsol": 21.24}, "O 1s": {"r²SCAN": 535.48, "HSE06": 535.48, "PBEsol": 535.65}}, "standard_deviation_of_those_atoms'_levels_in_r²SCAN_eV": {"Hf": 0.1, "O": 0.33}, "electronic_permittivity_in_the_slab's_middle_in_r²SCAN": 4.5, "change_of_the_vacuum_level_from_the_clean_face's_in_r²SCAN_eV": 0.1}, "lines": [{"line": "F 1s", "atom": "F1", "which_is": "F, bonded to Hf of the surface", "atoms_like_it_with_itself": 1, "bond_lengths_ang": {"surface Hf": [1.93]}, "height_over_the_clean_face's_outermost_heavy_atom_ang": 1.0, "binding_energy_eV": {"r²SCAN": 688.75, "HSE06": 688.66, "PBEsol": 688.81}, "shifts": [{"from": "free C4F6's F bonded to C (the mean of 4 such atoms, at 694.78 eV in r²SCAN)", "eV": {"r²SCAN": -6.03, "HSE06": -6.17, "PBEsol": -5.95}, "initial-state_part_in_r²SCAN_eV": -4.05, "final-state_part_in_r²SCAN_eV": -1.98}], "in_r²SCAN": {"bader_charge_without_and_with_the_hole_e": [-0.72, 0.03], "species'_gain_of_bader_electrons_with_the_hole": 0.23, "correction_for_the_hole's_images_already_included_eV": 2.49}}, {"line": "C 1s", "atom": "C2", "which_is": "C in C4F5, bonded to 2 F and C, and to O of the surface", "atoms_like_it_with_itself": 1, "bond_lengths_ang": {"F": [1.35, 1.38], "C": [1.51], "surface O": [1.33]}, "height_over_the_clean_face's_outermost_heavy_atom_ang": 1.4, "binding_energy_eV": {"r²SCAN": 296.57, "HSE06": 296.82, "PBEsol": 296.35}, "shifts": [{"from": "free C4F6's C bonded to 2 F and C", "eV": {"r²SCAN": 0.48, "HSE06": 0.55, "PBEsol": 0.38}, "initial-state_part_in_r²SCAN_eV": 1.18, "final-state_part_in_r²SCAN_eV": -0.7}], "in_r²SCAN": {"bader_charge_without_and_with_the_hole_e": [1.91, 0.74], "species'_gain_of_bader_electrons_with_the_hole": 0.74, "correction_for_the_hole's_images_already_included_eV": 2.7}}, {"line": "F 1s", "atom": "F3", "which_is": "F in C4F5, bonded to C, and to Hf of the surface", "atoms_like_it_with_itself": 1, "bond_lengths_ang": {"C": [1.41], "surface Hf": [2.39]}, "height_over_the_clean_face's_outermost_heavy_atom_ang": 1.4, "binding_energy_eV": {"r²SCAN": 692.95, "HSE06": 692.97, "PBEsol": 692.9}, "shifts": [{"from": "free C4F6's F bonded to C (the mean of 2 such atoms, at 693.71 eV in r²SCAN)", "eV": {"r²SCAN": -0.76, "HSE06": -0.79, "PBEsol": -0.8}, "initial-state_part_in_r²SCAN_eV": 0.98, "final-state_part_in_r²SCAN_eV": -1.74}], "in_r²SCAN": {"bader_charge_without_and_with_the_hole_e": [-0.66, 0.02], "species'_gain_of_bader_electrons_with_the_hole": 0.13, "correction_for_the_hole's_images_already_included_eV": 2.77}}, {"line": "F 1s", "atom": "F4", "which_is": "F in C4F5, bonded to C", "atoms_like_it_with_itself": 2, "bond_lengths_ang": {"C": [1.38]}, "height_over_the_clean_face's_outermost_heavy_atom_ang": 1.8, "binding_energy_eV": {"r²SCAN": 692.04, "HSE06": 692.06, "PBEsol": 692.0}, "shifts": [{"from": "free C4F6's F bonded to C (the mean of 4 such atoms, at 694.78 eV in r²SCAN)", "eV": {"r²SCAN": -2.73, "HSE06": -2.77, "PBEsol": -2.76}, "initial-state_part_in_r²SCAN_eV": -1.37, "final-state_part_in_r²SCAN_eV": -1.36}], "in_r²SCAN": {"bader_charge_without_and_with_the_hole_e": [-0.65, 0.06], "species'_gain_of_bader_electrons_with_the_hole": 0.2, "range_of_the_like_atoms'_initial-state_shifts_from_this_one_eV": [0.0, 0.22], "correction_for_the_hole's_images_already_included_eV": 2.72}}, {"line": "F 1s", "atom": "F5", "which_is": "F in C4F5, bonded to C", "atoms_like_it_with_itself": 2, "bond_lengths_ang": {"C": [1.3]}, "height_over_the_clean_face's_outermost_heavy_atom_ang": 3.9, "binding_energy_eV": {"r²SCAN": 693.67, "HSE06": 693.68, "PBEsol": 693.64}, "shifts": [{"from": "free C4F6's F bonded to C (the mean of 4 such atoms, at 694.78 eV in r²SCAN)", "eV": {"r²SCAN": -1.11, "HSE06": -1.15, "PBEsol": -1.12}, "initial-state_part_in_r²SCAN_eV": -0.11, "final-state_part_in_r²SCAN_eV": -1.0}], "in_r²SCAN": {"bader_charge_without_and_with_the_hole_e": [-0.63, 0.08], "species'_gain_of_bader_electrons_with_the_hole": 0.15, "range_of_the_like_atoms'_initial-state_shifts_from_this_one_eV": [0.0, 0.06], "correction_for_the_hole's_images_already_included_eV": 2.99}}, {"line": "C 1s", "atom": "C6", "which_is": "C in C4F5, bonded to 2 C and F", "atoms_like_it_with_itself": 1, "bond_lengths_ang": {"C": [1.28, 1.51], "F": [1.41]}, "height_over_the_clean_face's_outermost_heavy_atom_ang": 2.1, "doubt": "Its energy was slow to settle, probably as electrons drifted into a level that the hole pulls down. So every functional's value may include some or all of that transfer, and a measured line may be split, or lie higher. ", "binding_energy_eV": {"r²SCAN": 293.3, "HSE06": 293.5, "PBEsol": 293.23}, "shifts": [{"from": "free C4F6's C bonded to 2 C and F", "eV": {"r²SCAN": -0.87, "HSE06": -0.83, "PBEsol": -0.87}, "initial-state_part_in_r²SCAN_eV": 0.48, "final-state_part_in_r²SCAN_eV": -1.35}], "in_r²SCAN": {"bader_charge_without_and_with_the_hole_e": [0.42, -0.51], "species'_gain_of_bader_electrons_with_the_hole": 0.2, "correction_for_the_hole's_images_already_included_eV": 2.85}}, {"line": "C 1s", "atom": "C7", "which_is": "C in C4F5, bonded to 2 F and C", "atoms_like_it_with_itself": 1, "bond_lengths_ang": {"F": [1.3, 1.31], "C": [1.3]}, "height_over_the_clean_face's_outermost_heavy_atom_ang": 4.0, "doubt": "Its energy was slow to settle, probably as electrons drifted into a level that the hole pulls down. So every functional's value may include some or all of that transfer, and a measured line may be split, or lie higher. ", "binding_energy_eV": {"r²SCAN": 295.65, "HSE06": 295.83, "PBEsol": 295.47}, "shifts": [{"from": "free C4F6's C bonded to 2 F and C", "eV": {"r²SCAN": -0.44, "HSE06": -0.43, "PBEsol": -0.5}, "initial-state_part_in_r²SCAN_eV": 0.5, "final-state_part_in_r²SCAN_eV": -0.94}], "in_r²SCAN": {"bader_charge_without_and_with_the_hole_e": [1.41, 0.28], "species'_gain_of_bader_electrons_with_the_hole": 0.2, "correction_for_the_hole's_images_already_included_eV": 2.91}}, {"line": "C 1s", "atom": "C8", "which_is": "C in C4F5, bonded to 2 C", "atoms_like_it_with_itself": 1, "bond_lengths_ang": {"C": [1.28, 1.3]}, "height_over_the_clean_face's_outermost_heavy_atom_ang": 3.1, "binding_energy_eV": {"r²SCAN": 290.45, "HSE06": 290.56, "PBEsol": 290.47}, "shifts": [{"from": "free C4F6's C bonded to 2 C and F", "eV": {"r²SCAN": -3.71, "HSE06": -3.77, "PBEsol": -3.62}, "initial-state_part_in_r²SCAN_eV": -2.19, "final-state_part_in_r²SCAN_eV": -1.52}], "in_r²SCAN": {"bader_charge_without_and_with_the_hole_e": [0.05, -1.32], "species'_gain_of_bader_electrons_with_the_hole": 0.19, "correction_for_the_hole's_images_already_included_eV": 2.9}}, {"line": "Hf 4f7/2", "atom": "Hf9", "which_is": "surface Hf bonded to 6 O, and to F of the species", "atoms_like_it_with_itself": 2, "bond_lengths_ang": {"O": [2.1, 2.15, 2.15, 2.25, 2.28, 2.34], "species F": [1.93]}, "height_over_the_clean_face's_outermost_heavy_atom_ang": -0.9, "binding_energy_eV": {"r²SCAN": 21.73, "HSE06": 21.71, "PBEsol": 21.39}, "shifts": [{"from": "the substrate's own line", "eV": {"r²SCAN": 0.16, "HSE06": 0.18, "PBEsol": 0.15}, "initial-state_part_in_r²SCAN_eV": -0.09, "final-state_part_in_r²SCAN_eV": 0.25}], "in_r²SCAN": {"bader_charge_without_and_with_the_hole_e": [2.7, 2.86], "range_of_the_like_atoms'_initial-state_shifts_from_this_one_eV": [0.0, 0.35], "correction_for_the_hole's_images_already_included_eV": 2.31}}, {"line": "O 1s", "atom": "O10", "which_is": "surface O bonded to 2 Hf, and to C of the species", "atoms_like_it_with_itself": 1, "bond_lengths_ang": {"Hf": [2.19, 2.25], "species C": [1.33]}, "height_over_the_clean_face's_outermost_heavy_atom_ang": 0.1, "binding_energy_eV": {"r²SCAN": 537.62, "HSE06": 537.63, "PBEsol": 537.67}, "shifts": [{"from": "the substrate's own line", "eV": {"r²SCAN": 2.13, "HSE06": 2.15, "PBEsol": 2.02}, "initial-state_part_in_r²SCAN_eV": 1.06, "final-state_part_in_r²SCAN_eV": 1.07}], "in_r²SCAN": {"bader_charge_without_and_with_the_hole_e": [-1.29, -0.75], "correction_for_the_hole's_images_already_included_eV": 2.53}}], "agreement_of_the_functionals": {"shifts_whose_sign_they_agree_on": 10, "shifts_whose_sign_they_disagree_on": 0, "their_mean_span": "0.09 eV, or 5% of the shifts' mean size"}, "clean_face's_top_atoms'_binding_energies_in_r²SCAN_eV": ["O bonded to 2 Hf, 0.0 Å deep: 534.35", "Hf bonded to 6 O, 1.4 Å deep: 21.67", "O bonded to 3 Hf, 0.5 Å deep: 535.17", "Hf bonded to 7 O, 1.4 Å deep: 21.33", "O bonded to 4 Hf, 2.2 Å deep: 535.37", "O bonded to 3 Hf, 1.0 Å deep: 535.04", "O bonded to 3 Hf, 2.5 Å deep: 535.28"], "structure": {"about": "In Å, with z along the outward normal. The atoms with lines are numbered, and the rest of the species and the slab's nearest atoms follow.", "cell_ang": [[11.87, 0.0, 0.0], [-4.945, 11.033, 0.0], [0.0, 0.0, 25.0]], "atoms": ["F1 0.00 0.00 0.00", "C2 2.02 2.78 0.37", "F3 -0.01 3.95 0.43", "F4 2.87 3.78 0.81", "F5 -0.82 0.35 2.85", "C6 0.70 2.93 1.08", "C7 -0.19 1.48 3.02", "C8 0.18 2.28 2.05", "Hf9 -0.34 -0.14 -1.89", "O10 1.86 2.87 -0.94", "F 2.61 1.62 0.75", "F -0.02 1.73 4.29", "O -1.58 -1.79 -1.46", "O 1.70 0.45 -2.21", "O 0.89 -1.91 -1.98", "Hf 2.97 1.99 -2.61", "O -0.30 -0.49 -4.12", "Hf 0.11 3.86 -1.95", "O -2.36 0.32 -2.84", "O -0.97 2.09 -1.54", "O 1.21 3.02 -3.43", "O 1.53 5.44 -1.90", "O -0.91 5.71 -1.50", "O 4.70 1.99 -1.48", "O 3.87 3.97 -2.96", "Hf 2.77 -1.36 -2.46", "Hf -3.39 -1.60 -2.43", "Hf -0.42 -3.56 -1.92", "Hf -1.99 0.37 -4.97", "Hf -2.83 2.33 -2.43"]}, "run_times": ["the ground state of a slab in VASP, in PBEsol and then r²SCAN and then HSE06, with its answer to a field (118 atoms): 4,397 s on 16 vCPUs (AMD EPYC).", "a core hole of a slab in VASP, in PBEsol and then r²SCAN and then HSE06, 10 runs (118 atoms): 1,716 to 3,428 s each on 16 vCPUs (AMD EPYC, Intel Xeon)."]}